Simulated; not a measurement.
{"formula": "Mn5Si2O10", "space_group": "P2_1/c", "property": "band gap", "method": {"name": "HSE06, without phonons or spin–orbit coupling", "program": "dft", "known_error": "In our tests on 44 magnetic insulators of 3d metals, HSE06 missed the measured gap, mostly an edge of absorption, by 0.7 eV on average, and was usually too wide."}, "notes": ["Excitations within a partly filled d shell can absorb light far below this gap.", "Coordinates of k are in the reciprocal axes of the conventional cell.", "The remaining notes are on the crystal's structure and ground state.", "r²SCAN+U can choose the wrong magnetic order, or give one to a crystal that really has none."], "caution": "The crystal's structure or ground state is in some doubt; see the notes after the results.", "structure": {"cell": {"a": 7.916, "b": 4.814, "c": 10.533, "beta": 107.04}, "sites": [["Mn", "2a", 0, 0, 0], ["Mn", "4e", 0.208, 0.0287, 0.3317], ["Mn", "4e", 0.4266, 0.0175, 0.104], ["Si", "4e", 0.2114, 0.5784, 0.141], ["O", "4e", 0.0421, 0.7112, 0.1779], ["O", "4e", 0.1967, 0.7077, 0.9946], ["O", "4e", 0.2253, 0.2402, 0.1423], ["O", "4e", 0.3842, 0.7391, 0.2401], ["O", "4e", 0.4032, 0.1973, 0.9415]], "relaxed_in": "r²SCAN+U (U = 1.7 eV on Mn)", "starting_structure": "a calculated one from the Materials Project"}, "values": {"band_gap_eV": 2.86, "gap_type": "direct", "valence_top_at": "zone-boundary point k = (0.5, 0.5, 0)", "conduction_bottom_at": "zone-boundary point k = (0.5, 0.5, 0)", "least_direct_gap_eV": 2.86, "sizes_of_the_largest_moments_within_atomic_spheres_μB": {"Mn": 4.2}}, "ground_state": {"method": "r²SCAN+U", "program": "dft", "energy_above_hull_meV_per_atom": 32, "band_gap_eV": 1.61, "magnetic_order": "antiferromagnetic"}, "notes_on_the_results": {"notes": ["The valence bands are as high at the zone-boundary point k = (0, 0, 0.5), to within 0.01 eV.", "The remaining notes are on the crystal's structure and ground state.", "In its magnetic order, a distortion shifts atoms by up to 0.01 Å, which is averaged out in the structure that is given."]}, "run_times": {"this_property": ["HSE06 single point with band energies (34 atoms, 18 k-points, bands at 8 k-points, spin-polarised): 2.9 min on 16 vCPUs (AMD EPYC)."]}}